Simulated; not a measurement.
{"formula": "PdPt4Au4", "space_group": "I4/mmm", "property": "plasma frequency and Fermi velocity", "method": {"name": "r²SCAN", "program": "The DFT code and BoltzTraP2 26.3.1", "known_error": "In our tests on 28 metals, its plasma frequencies missed the measured ones by 13% in the median and were mostly too high, most of all in the magnets Fe and FeSn, at 1.7 and 2.6 times the measured."}, "notes": ["BoltzTraP2 interpolated the bands from 938 irreducible k-points. The sums over the Fermi surface are at 300 K, without spin–orbit coupling. The plasma frequency is Drude's, unscreened. All electrons are taken to have one mean free path λ, which isn't calculated. Correlations that make electrons heavier are left out."], "structure": {"cell": {"a": 8.586, "c": 3.951}, "sites": [["Pd", "2a", 0, 0, 0], ["Pt", "8i", 0.3381, 0, 0], ["Au", "8h", 0.3341, 0.3341, 0]], "relaxed_in": "r²SCAN", "starting_structure": "a calculated one from the Alexandria database"}, "values": {"plasma_frequency_eV": 5.96, "rms_fermi_velocity_1e5_m_per_s": 5.19, "resistivity_times_mean_free_path_1e-16_ohm_m2": 8.15, "lowest_plasma_frequency_eV": 5.69, "highest_plasma_frequency_eV": 6.47, "resistivity_times_mean_free_path_along_best_axis_1e-16_ohm_m2": 7.02, "resistivity_times_mean_free_path_along_worst_axis_1e-16_ohm_m2": 8.86}, "ground_state": {"method": "r²SCAN", "program": "dft", "energy_above_hull_meV_per_atom": 68, "magnetic_order": "none"}, "notes_on_the_results": {"notes": ["The plasma frequency is 5.69 eV in the ab plane and 6.47 along c, with a root mean square of 5.96. On their own k-mesh, these sums have 0.81 states per eV and atom at the Fermi level.", "The resistivity times λ is 8.86 × 10⁻¹⁶ Ω m² in the ab plane and 7.02 along c, with a harmonic mean of 8.15."]}, "run_times": {"this_property": ["r²SCAN single point with band energies (9 atoms, 320 k-points, bands at 78 k-points): 21 s on 4 vCPUs (Intel Xeon).", "r²SCAN single point with band energies, 6 runs (9 atoms, 320 k-points): from 9 s (bands at 357 k-points) to 30 s (bands at 938 k-points) on 16 vCPUs, summing to 1.9 min.", "BoltzTraP2, band interpolation and Boltzmann transport, 4 runs (9 atoms, 8 bands): from 12 s (357 irreducible k-points) to 16 s (938 irreducible k-points) on 4 vCPUs (AMD EPYC), summing to 56 s.", "Together these used 35 vCPU-minutes."]}}